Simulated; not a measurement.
{"formula": "CaMn2SnO6", "space_group": "R3", "property": "surface energy and band edges", "of": {"face": "(0 0 0 1)", "terminations": ["Mn, with 3 O at 0.99 Å and Sn at 1.83 Å beneath it as cut", "Ca, with 3 O at 0.73 Å beneath it as cut"]}, "method": {"name": "r²SCAN+U (U = 1.7 eV on Mn) on a slab", "program": "dft"}, "notes": ["The cut breaks 12.4 Ca–O (2.44 Å) and 12.4 Mn–O (2.25 Å) bonds per nm², for the two new faces together.", "The slab's two sides differ, so its energy and stress are their means, and any pair of numbers is in the order of the terminations.", "With a U, the d or f electrons at a face may have several states, and no other was sought.", "The slab is bare and stoichiometric. A learned potential (PET-OMat) chose its cut.", "The values leave out spin–orbit coupling.", "The remaining notes are on the crystal's structure and ground state.", "In our tests on oxides, the gap in r²SCAN with a U missed measured ones by 0.5 eV on average, and was about as often too wide as too narrow.", "r²SCAN+U can choose the wrong magnetic order, or give one to a crystal that really has none."], "caution": "Some of these results are doubtful; see the notes after them.", "values": {"mean_surface_energy_J_per_m2": null, "ionisation_energy_eV": null, "electron_affinity_eV": null}, "structure": {"cell": {"a": 5.279, "c": 14.462}, "sites": [["Ca", "3a", 0, 0, 0], ["Mn", "3a", 0, 0, 0.213], ["Mn", "3a", 0, 0, 0.7265], ["Sn", "3a", 0, 0, 0.5197], ["O", "9b", 0.0372, 0.365, 0.7952], ["O", "9b", 0.0766, 0.7392, 0.2825]], "relaxed_in": "r²SCAN+U (U = 1.7 eV on Mn)", "starting_structure": "a calculated one from the Alexandria database", "slab": {"atoms": 50, "thickness_A": 24.1, "surface_cell": {"a": 5.28, "b": 5.28, "gamma": 120.0}}}, "ground_state": {"method": "r²SCAN+U", "program": "dft", "energy_above_hull_meV_per_atom": 58, "magnetic_order": "ferromagnetic"}, "notes_on_the_results": {"notes": ["As cut, the slab has an electric field inside, from a polar cut or from charge that passes between its sides, and it wasn't relaxed. Another termination of this face needn't have one. Such a field tilts a slab's levels, and makes its energy depend on its thickness. So its figures are unreliable, and none is given as a value."], "on_the_method": {"known_error": "None applies, since it gives no value."}}, "run_times": {"this_property": ["The learned potential PET-OMat, first guess at the structure, which DFT may not use (10 atoms): 11 s on 4 vCPUs (AMD EPYC).", "The learned potential PET-OMat, screening and relaxations of candidate slabs, 6 runs (at most 96 atoms): from 47 s (1 face) to 4.3 min (13 faces) on 16 vCPUs (AMD EPYC), summing to 11 min.", "r²SCAN+U single point, 25 runs (spin-polarised): from 30 s (10 atoms, 260 k-points) to 22 min (90 atoms, 55 k-points, cell with vacuum) on 16 vCPUs, summing to 2.1 h.", "r²SCAN+U single point, 5 runs (10 atoms, spin-polarised): from 39 s (252 k-points) to 57 s (324 k-points) on 4 vCPUs (AMD EPYC), summing to 4.0 min.", "r²SCAN+U relaxation in a fixed cell, 5 runs (spin-polarised, cell with vacuum): from 2.0 min (40 atoms, 12 k-points, 9 steps) to 32 min (90 atoms, 20 k-points, 23 steps) on 16 vCPUs (Intel Xeon), summing to 47 min.", "r²SCAN+U single point with band energies, 2 runs (spin-polarised, cell with vacuum): 4.4 min (60 atoms, 20 k-points, bands at 29 k-points) and 18 min (90 atoms, 42 k-points, bands at 17 k-points) on 16 vCPUs (Intel Xeon).", "r²SCAN+U single point with band energies, 2 runs (10 atoms, bands at 1 k-point, spin-polarised): 6 s (4×4×4 k-mesh) and 12 s (196 k-points) on 4 vCPUs (AMD EPYC).", "HSE06 single point with band energies (10 atoms, 4×4×4 k-mesh, bands at 2 k-points, spin-polarised): 37 s on 16 vCPUs (Intel Xeon).", "HSE06 single point, 2 runs (9 k-points, spin-polarised, cell with vacuum): 3.9 min (40 atoms) and 16 min (60 atoms) on 16 vCPUs (Intel Xeon).", "Together these used 60 vCPU-hours.", "These runs were for 6 cuts of its faces together."]}}